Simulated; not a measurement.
{"formula": "NH4CuWSe4", "space_group": "P1", "property": "electric field gradients and quadrupole couplings", "method": {"name": "r²SCAN+rVV10", "program": "dft", "known_error": "In our tests on 74 crystals, 83 quadrupole couplings of various elements lay typically 10% from the measured ones, and within 25% four times in five, though small ones can be far off."}, "notes": ["The gradients are for atoms at rest. Vzz is the tensor's principal value of largest size. A coupling is the size of eQVzz/h, for the isotope's tabulated quadrupole moment Q (Stone, IAEA, INDC(NDS)-0833, 2021). A site's number counts its element's sites in the structure's order.", "Spin–orbit coupling is left out, which can move the gradients at and beside W. In our tests it moved some heavy elements' by next to nothing, and Bi's in Bi₂Se₃ by over half.", "We haven't compared a gradient at W with measurement, so the known error doesn't cover it.", "Our tests had no ²H, and no ¹⁴N in a molecule. Where water or a CH₃, NH₃ or NH₄ group turns, a measured coupling is an average, and can be far smaller.", "The remaining notes are on the crystal's structure and ground state.", "r²SCAN+rVV10 puts Cu's and Ag's filled d levels too high, so such a compound's gap is typically 0.6 to 1.1 eV too narrow, and can close."], "caution": "Some of these results are doubtful; see the notes after them.", "structure": {"cell": {"a": 5.543, "b": 6.445, "c": 6.51, "alpha": 81.28, "beta": 64.89, "gamma": 64.72}, "sites": [["N", "1a", 0, 0, 0], ["H", "1a", 0.0264, 0.8452, 0.079], ["H", "1a", 0.0703, 0.0914, 0.061], ["H", "1a", 0.1193, 0.9682, 0.8269], ["H", "1a", 0.7841, 0.0942, 0.0322], ["Cu", "1a", 0.2478, 0.5054, 0.5001], ["W", "1a", 0.7472, 0.5057, 0.5009], ["Se", "1a", 0.1913, 0.4157, 0.18], ["Se", "1a", 0.3886, 0.8238, 0.4212], ["Se", "1a", 0.6247, 0.19, 0.5822], ["Se", "1a", 0.7836, 0.5964, 0.817]], "relaxed_in": "r²SCAN+rVV10", "starting_structure": "a calculated one from the Open Quantum Materials Database"}, "values": {"sites": {"N": {"Vzz_1e21_V_per_m2": -0.36, "asymmetry": 0.86, "isotope": "14N", "quadrupole_coupling_size_MHz": 0.179, "highest_NQR_line_MHz": 0.173}, "H1": {"Vzz_1e21_V_per_m2": 2.92, "asymmetry": 0.0, "isotope": "2H", "quadrupole_coupling_size_MHz": 0.202, "highest_NQR_line_MHz": 0.152}, "H2": {"Vzz_1e21_V_per_m2": 3.08, "asymmetry": 0.01, "isotope": "2H", "quadrupole_coupling_size_MHz": 0.213, "highest_NQR_line_MHz": 0.16}, "H3": {"Vzz_1e21_V_per_m2": 2.84, "asymmetry": 0.0, "isotope": "2H", "quadrupole_coupling_size_MHz": 0.196, "highest_NQR_line_MHz": 0.147}, "H4": {"Vzz_1e21_V_per_m2": 3.17, "asymmetry": 0.01, "isotope": "2H", "quadrupole_coupling_size_MHz": 0.219, "highest_NQR_line_MHz": 0.165}, "Cu": {"Vzz_1e21_V_per_m2": -1.32, "asymmetry": 0.34, "Vzz_axis": "along a", "isotope": "63Cu", "quadrupole_coupling_size_MHz": 7.01, "highest_NQR_line_MHz": 3.57}, "W": {"Vzz_1e21_V_per_m2": -8.55, "asymmetry": 0.11}, "Se1": {"Vzz_1e21_V_per_m2": -7.41, "asymmetry": 0.93}, "Se2": {"Vzz_1e21_V_per_m2": 6.87, "asymmetry": 1.0}, "Se3": {"Vzz_1e21_V_per_m2": 7.44, "asymmetry": 0.78}, "Se4": {"Vzz_1e21_V_per_m2": 8.55, "asymmetry": 0.82}}}, "ground_state": {"method": "r²SCAN+rVV10", "program": "dft", "energy_above_hull_meV_per_atom": 0, "magnetic_order": "none"}, "notes_on_the_results": {"notes": ["By Löwdin's projections, Cu's d orbitals hold 9.70 electrons, and dxy + dx²−y² − (dxz + dyz)/2 − dz² is +0.04, with z along the axis of Vzz. These counts move charge from anions to cations, so they compare only between sites with like neighbours, and to about 0.03 electron. A positive imbalance makes Vzz more positive, but uneven p orbitals, which aren't counted, often outweigh it.", "Where the asymmetry is near 1, Vzz's sign and axis say little."]}, "run_times": {"this_property": ["r²SCAN+rVV10 single point with electric field gradients (11 atoms, 252 k-points): 23 s on 16 vCPUs (Intel Xeon).", "r²SCAN+rVV10 single point (11 atoms, 252 k-points): 26 s on 16 vCPUs (AMD EPYC).", "Together these used 13 vCPU-minutes."]}}